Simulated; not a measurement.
{"formula": "ZrRu", "space_group": "Pm-3m", "property": "surface energy and work function", "of": {"face": "(1 1 1)", "terminations": ["Ru, with Zr at 0.94 Å beneath it as cut", "Zr, with Ru at 0.94 Å beneath it as cut"]}, "method": {"name": "r²SCAN on a slab", "program": "dft", "known_error": "In our r²SCAN tests, work functions were 0.2 eV too low on average and up to 0.7 (37 faces of 16 crystals), and five elements' mean surface energies within 21% of measurement; compounds' are untested."}, "notes": ["The surface stress is rough: in our test on one face of a metal, it went from 0.8 to 1.9 N/m with the mesh and the thickness.", "The cut breaks 32.6 Zr–Ru (2.82 Å), 16.3 Ru–Ru (3.26 Å) and 16.3 Zr–Zr (3.26 Å) bonds per nm², for the two new faces together.", "The slab's two sides differ, so its energy and stress are their means, and any pair of numbers is in the order of the terminations.", "The slab is bare and stoichiometric. A learned potential (PET-OMat) chose its cut and starting positions, from which r²SCAN relaxed it, with its middle held. A reconstruction may have been missed, and no other thickness was tried."], "values": {"mean_surface_energy_J_per_m2": 2.59, "work_function_eV": [4.01, 2.98], "mean_tensile_surface_stress_averaged_over_directions_N_per_m": 2.5, "outer_atoms_move_out_from_slab_middle_A": [{"Ru": -0.33}, {"Zr": -0.13}]}, "structure": {"cell": {"a": 3.259}, "sites": [["Zr", "1a", 0, 0, 0], ["Ru", "1b", 0.5, 0.5, 0.5]], "relaxed_in": "r²SCAN", "starting_structure": "a measured one from the Crystallography Open Database", "slab": {"atoms": 16, "thickness_A": 15.1, "surface_cell": {"a": 4.61, "b": 4.61, "gamma": 60.0}}}, "ground_state": {"method": "r²SCAN", "program": "dft", "energy_above_hull_meV_per_atom": 0, "magnetic_order": "none"}, "notes_on_the_results": {"notes": ["Another cut of this face gives 2.53 J/m²."]}, "run_times": {"this_property": ["The learned potential PET-OMat, first guess at the structure, which DFT may not use (2 atoms): 10 s on 4 vCPUs (AMD EPYC).", "The learned potential PET-OMat, screening and relaxations of candidate slabs, 3 runs (at most 112 atoms): from 16 s (1 face) to 37 s (7 faces) on 16 vCPUs, summing to 72 s.", "r²SCAN relaxation in a fixed cell (14 atoms, 96 k-points, cell with vacuum, 5 steps): 52 s on 4 vCPUs (Intel Xeon 6975P-C).", "r²SCAN relaxation in a fixed cell, 3 runs (cell with vacuum): from 16 s (16 atoms, 64 k-points, 4 steps) to 38 s (32 atoms, 40 k-points, 6 steps) on 16 vCPUs (AMD EPYC), summing to 72 s.", "r²SCAN single point, 6 runs: from 14 s (4 atoms, 2,880 k-points) to 73 s (14 atoms, 204 k-points, cell with vacuum) on 4 vCPUs, summing to 3.8 min.", "r²SCAN single point, 2 runs (cell with vacuum): 21 s (20 atoms, 144 k-points) and 38 s (32 atoms, 84 k-points) on 16 vCPUs (AMD EPYC).", "Together these used 73 vCPU-minutes.", "These runs were for 4 cuts of its faces together."]}}